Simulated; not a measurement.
{"material": "amorphous Ga₇₅Ge₂₅ oxide", "nominal_atomic_percent": {"Ga": 28.57, "Ge": 9.52, "O": 61.9}, "how_its_cells_were_made": "The learned potential PET-MAD-S 1.6 cooled 6 melts of about 98 atoms (starting temperature 3200 to 3800 K) at 71 to 83 K/ps, with its pressure corrected to DFT's, to 45% of their starting temperature, and then to 300 K in a few ps. VASP, in r²SCAN+rVV10 without spin, then relaxed each glass's atoms and volume at 0 K. Springs kept the hot anions from pairing. So fast a quench leaves more disorder than a real glass has, and the composition may really crystallise or unmix.", "cell": "Number 3 of 6. One cell's values scatter about the glass's.", "atoms_in_the_cell": {"Ga": 28, "Ge": 9, "O": 60}, "structure": {"method": "A learned potential's quench, last relaxed in r²SCAN+rVV10 by our DFT code.", "cubic_cell_side_angstrom": 10.533, "positions_angstrom": {"Ga": [[6.75, 2.21, 5.41], [6.97, 6.14, 10.53], [2.83, 3.92, 9.07], [7.16, 4.81, 2.99], [5.41, 7.43, 2.43], [6.84, 10.09, 3.66], [4.68, 8.65, 9.8], [2.47, 5.8, 1.52], [0.16, 1.45, 10.12], [8.45, 7.6, 4.44], [8.26, 1.02, 7.85], [0.86, 8.92, 3.42], [2.2, 6.74, 8.87], [7.67, 8.64, 9.15], [4.92, 6.69, 7.77], [1.25, 8.71, 0.66], [6.37, 0.29, 0.64], [5.89, 3.5, 8.35], [7.15, 5.55, 6.16], [9.51, 2.94, 5.7], [2.5, 2.63, 1.23], [0.29, 9.51, 8.27], [7.89, 3.23, 10.39], [3.61, 1.11, 9.68], [8.55, 8.49, 1.37], [3.91, 9.95, 2.06], [9.74, 6.92, 7.51], [1.86, 3.65, 5.47]], "Ge": [[0.25, 1.71, 2.98], [1.44, 0.45, 5.46], [10.45, 5.81, 3.82], [6.35, 9.37, 6.34], [4.21, 5.58, 4.42], [3.75, 8.53, 5.21], [7.93, 2.21, 2.53], [10.2, 4.22, 8.67], [3.72, 1.8, 6.83]], "O": [[3.41, 1.0, 1.05], [8.18, 3.86, 1.71], [9.74, 3.2, 10.05], [7.69, 9.1, 5.13], [5.86, 5.08, 7.35], [1.24, 9.88, 9.83], [4.38, 2.82, 9.24], [6.66, 2.93, 3.59], [2.14, 9.14, 4.91], [2.7, 3.27, 7.12], [1.68, 2.68, 2.82], [8.68, 6.59, 6.01], [7.04, 10.02, 7.86], [8.44, 7.21, 0.05], [3.39, 4.1, 4.57], [3.02, 4.29, 0.67], [4.6, 8.42, 1.08], [3.09, 1.12, 5.32], [3.64, 8.02, 8.49], [9.66, 0.52, 8.92], [9.18, 8.53, 8.17], [0.92, 5.73, 2.45], [6.12, 0.41, 5.16], [8.2, 0.49, 2.87], [7.35, 8.27, 2.8], [4.74, 8.66, 3.74], [5.61, 0.08, 2.31], [0.47, 10.33, 6.68], [3.2, 0.63, 7.99], [10.31, 8.66, 1.79], [3.64, 5.57, 8.63], [1.86, 2.26, 9.96], [6.3, 5.98, 1.73], [5.11, 10.45, 9.87], [0.92, 7.57, 7.83], [10.3, 3.12, 7.37], [6.24, 7.54, 6.69], [2.24, 9.17, 2.18], [5.37, 2.45, 6.71], [8.68, 5.89, 3.5], [2.03, 7.09, 0.21], [0.75, 2.18, 5.23], [10.39, 7.59, 4.28], [7.7, 9.66, 0.17], [1.23, 4.95, 9.01], [6.67, 4.51, 9.87], [7.36, 2.38, 8.71], [4.55, 9.43, 6.42], [7.83, 3.88, 5.72], [3.82, 6.29, 2.82], [8.39, 1.45, 6.08], [6.13, 7.47, 9.38], [3.69, 6.78, 5.64], [9.42, 2.65, 3.62], [9.07, 5.5, 8.44], [0.38, 4.79, 5.17], [10.35, 1.2, 1.36], [7.14, 1.88, 0.87], [6.01, 5.63, 4.41], [0.53, 0.16, 3.88]]}}, "density": {"method": "The volume that VASP's r²SCAN+rVV10 gave after the learned potential's quench.", "known_error": "It was 4% from the measured density (root mean square) in 45 oxide glasses and dense films.", "g_per_cm3": 5.07}, "thermal_conductivity": {"method": "Calculated by the harmonic theory of Allen and Feldman, in r²SCAN+rVV10 without spin, by our plane-wave PAW DFT code. That relaxed the cell's atoms again at its volume, to 0.003 eV/Å, and found its force constants by perturbation theory, at 500 eV and Γ. They were interpolated to 4×4×4 wavevectors, with the long-ranged forces of the Born charges. A mode's diffusivity sums its couplings to the others by the heat flux, and we gave that sum's delta function a Gaussian's standard deviation of 1.2 meV, which is four spacings of the lower half of the modes. The modes have Bose–Einstein statistics, and the structure is frozen at every temperature. Anharmonicity, the long free paths of sound waves, any electrons' heat and a film's interfaces are left out.", "known_error": "It usually reads low, and it failed its check on films. For about 55 bulk oxide glasses at room temperature, it gave a median 0.8 of the measured value, and 0.65 to 1.1 for eight in ten. About a quarter of those were measured as diffusivities, which we multiplied by our own heat capacities. For 19 oxide and nitride films the median was 0.8 too, but that range was 0.5 to 1.6, and it predicted the changes between one laboratory's films no better than assuming none. In–Zn and In–Ga–Zn oxides read 0.45 to 0.75, and no oxide of Hf or Zr could be checked. Other temperatures are nearly unchecked, and the cold values can be much lower still, as Si₃N₄'s was at 100 K.", "at_300_k_w_per_m_k": 0.844, "along_x_y_and_z_at_300_k_w_per_m_k": [0.831, 0.868, 0.833], "by_temperature_w_per_m_k": {"100 K": 0.462, "150 K": 0.619, "200 K": 0.723, "250 K": 0.794, "300 K": 0.844, "400 K": 0.906, "500 K": 0.941, "600 K": 0.962}}, "dielectric_response": {"method": "Perturbation theory in r²SCAN+rVV10 by our DFT code, on a shifted 2×2×2 mesh, with the ions' part from the harmonic modes at Γ. One soft mode can dominate that part in a cell.", "known_error": "These weren't themselves checked against measurements. In 356 oxide cells both constants were a median 2% above those of a method in VASP, whose static constant erred by about 25% against measured oxides. That one was 1.6 to 1.8 times too high for five of nine films with much La or Zr, and only 0.4 to 0.6 of the four highest measured constants, those of Nb₂O₅, SrTa₂O₆, LaLuO₃ and a bismuth borate.", "electronic_dielectric_constant": 3.47, "static_dielectric_constant": 11.7, "mean_born_charges_e": {"Ga": 3.01, "Ge": 3.44, "O": -1.92}}, "run_times": ["r²SCAN+rVV10 relaxation, perturbation theory with a field and Allen–Feldman sums in our DFT code (97 atoms): 510 s on 16 vCPUs (AMD EPYC)."]}